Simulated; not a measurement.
{"formula": "Ir2Zn5Ga", "space_group": "Immm", "property": "plasma frequency and Fermi velocity", "method": {"name": "r²SCAN", "program": "The DFT code and BoltzTraP2 26.3.1", "known_error": "In our tests on 28 metals, its plasma frequencies missed the measured ones by 13% in the median and were mostly too high, most of all in the magnets Fe and FeSn, at 1.7 and 2.6 times the measured."}, "notes": ["BoltzTraP2 interpolated the bands from 317 irreducible k-points. The sums over the Fermi surface are at 300 K, without spin–orbit coupling. The plasma frequency is Drude's, unscreened. All electrons are taken to have one mean free path λ, which isn't calculated. Correlations that make electrons heavier are left out."], "values": {"plasma_frequency_eV": 4.97, "rms_fermi_velocity_1e5_m_per_s": 7.44, "resistivity_times_mean_free_path_1e-16_ohm_m2": 15.7, "lowest_plasma_frequency_eV": 3.37, "highest_plasma_frequency_eV": 6.75, "resistivity_times_mean_free_path_along_best_axis_1e-16_ohm_m2": 9.08, "resistivity_times_mean_free_path_along_worst_axis_1e-16_ohm_m2": 32.1}, "structure": {"cell": {"a": 4.102, "b": 7.728, "c": 7.859}, "sites": [["Ir", "4i", 0, 0, 0.3197], ["Zn", "2a", 0, 0, 0], ["Zn", "8l", 0, 0.3322, 0.3173], ["Ga", "2d", 0.5, 0, 0.5]], "relaxed_in": "r²SCAN", "starting_structure": "a calculated one from the Alexandria database"}, "ground_state": {"method": "r²SCAN", "program": "dft", "energy_above_hull_meV_per_atom": 75, "magnetic_order": "none"}, "notes_on_the_results": {"notes": ["The plasma frequency is 6.75 eV along a, 4.14 along c and 3.37 along b, with a root mean square of 4.97. On their own k-mesh, these sums have 0.27 states per eV and atom at the Fermi level.", "The resistivity times λ is 9.08 × 10⁻¹⁶ Ω m² along a, 20.0 along c and 32.1 along b, with a harmonic mean of 15.7."]}, "run_times": {"this_property": ["r²SCAN single point with band energies (8 atoms, 375 k-points, bands at 106 k-points): 20 s on 4 vCPUs (AMD EPYC).", "r²SCAN single point with band energies, 2 runs (8 atoms, 375 k-points): 11 s (bands at 317 k-points) and 13 s (bands at 320 k-points) on 16 vCPUs (AMD EPYC).", "BoltzTraP2, band interpolation and Boltzmann transport, 2 runs (8 atoms, 4 bands): 9 s (106 irreducible k-points) and 9 s (317 irreducible k-points) on 4 vCPUs (AMD EPYC).", "Together these used 8.9 vCPU-minutes."]}}